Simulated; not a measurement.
{"series": "Capture at the levels of Lu_Hf–Cu_i in monoclinic HfO₂", "what_changes": "the charge", "about": "These values are gathered from the members' own records, and the series may have further members that aren't given here. A pair of members is compared in the methods that have both. The methods disagree on it if two put it in opposite orders, each by more than any stated margin, and it's otherwise too close to tell if one is within that margin. Signs are counted likewise. A percentage is null where the mean size is within the margin. Agreement between methods doesn't show that they're right.", "quantities": [{"quantity": "the level above the valence band, in eV", "methods_and_checks": ["DFT, in supercells of 120 to 224 sites, with the screened hybrid HSE06, r²SCAN with 1/ε∞ of exact exchange (DD-r²SCAN), the middle-range hybrid HISS and plain r²SCAN. Each has its own band edges and its own curves, along the line between the two charges' minima. A small v is a vacancy. HSE06's levels passed their lab check, missing 55 measured ones, mostly in Si, Ge and GaN, by 0.13 eV on average (10% of the gap), while HISS's and r²SCAN's failed it. HSE06's differences within a host missed by 0.14 eV, nearly their own mean size, its only three in oxides were about 0.4 eV too shallow, and no gate oxide or silicon nitride was checked."], "members": [{"member": "(+2/+1)", "HSE06": 0.87, "HISS": 1.15, "r²SCAN": 0.55}, {"member": "(+1/0)", "note": "Its own record has further notes.", "HSE06": 2.75, "DD-r²SCAN": 3.35, "HISS": 3.31, "r²SCAN": 1.99}, {"member": "(0/-1)", "note": "-1 is never the stable charge.", "HSE06": 5.18, "DD-r²SCAN": 5.69, "HISS": 5.94, "r²SCAN": 4.32}, {"member": "(-1/-2)", "note": "-1 is never the stable charge.", "HSE06": 4.91, "DD-r²SCAN": 5.43, "HISS": 5.65, "r²SCAN": 4.06}]}, {"quantity": "the mean of the two charges' relaxation energies, in eV", "methods_and_checks": ["DFT, in supercells of 120 to 224 sites, with the screened hybrid HSE06, r²SCAN with 1/ε∞ of exact exchange (DD-r²SCAN), the middle-range hybrid HISS and plain r²SCAN. Each has its own band edges and its own curves, along the line between the two charges' minima. A small v is a vacancy. These missed their lab check: 20 in HSE06, mostly in GaN, were too large by 0.17 eV on average (53% of their mean), as an offset and not a factor, though changes within a host were good to 28%."], "members": [{"member": "(+2/+1)", "HSE06": 1.06, "DD-r²SCAN": 1.1, "HISS": 1.18, "r²SCAN": 0.88}, {"member": "(+1/0)", "note": "Its own record has further notes.", "HSE06": 1.65, "DD-r²SCAN": 1.7, "HISS": 1.76, "r²SCAN": 1.5}, {"member": "(0/-1)", "note": "-1 is never the stable charge. HSE06's, DD-r²SCAN's, HISS's and r²SCAN's rest on an extended curve.", "HSE06": 1.14, "DD-r²SCAN": 1.23, "HISS": 1.27, "r²SCAN": 1.09}, {"member": "(-1/-2)", "note": "-1 is never the stable charge.", "HSE06": 0.98, "DD-r²SCAN": 1.02, "HISS": 1.06, "r²SCAN": 0.9}], "agreement": {"margin": 0.03, "all methods": {"on_each_member's_sign": {"agree": 4, "disagree": 0}, "on_each_pair's_order": {"agree": 5, "disagree": 0}}, "DD-r²SCAN against HSE06": {"on_each_member's_sign": {"agree": 4, "disagree": 0}, "on_each_pair's_order": {"agree": 6, "disagree": 0}, "mean_difference": 0.055, "mean_absolute_difference_as_percent_of_the_mean_size": 4.6, "mean_absolute_difference_in_changes_between_members_as_percent_of_their_mean_size": 7.7}, "HISS against HSE06": {"on_each_member's_sign": {"agree": 4, "disagree": 0}, "on_each_pair's_order": {"agree": 6, "disagree": 0}, "mean_difference": 0.11, "mean_absolute_difference_as_percent_of_the_mean_size": 9.1, "mean_absolute_difference_in_changes_between_members_as_percent_of_their_mean_size": 7.7}, "r²SCAN against HSE06": {"on_each_member's_sign": {"agree": 4, "disagree": 0}, "on_each_pair's_order": {"agree": 5, "disagree": 0}, "mean_difference": -0.115, "mean_absolute_difference_as_percent_of_the_mean_size": 9.5, "mean_absolute_difference_in_changes_between_members_as_percent_of_their_mean_size": 22.0}}}, {"quantity": "the classical barrier to capturing an electron, in eV, where the level is in the gap and the curves give one under 2.5", "methods_and_checks": ["DFT, in supercells of 120 to 224 sites, with the screened hybrid HSE06, r²SCAN with 1/ε∞ of exact exchange (DD-r²SCAN), the middle-range hybrid HISS and plain r²SCAN. Each has its own band edges and its own curves, along the line between the two charges' minima. A small v is a vacancy. These missed their lab check: half of 16 in HSE06 were 0.12 to 2.3 eV where the measured activation energy is under 0.09, so a high one doesn't show that the real capture is slow."], "members": [{"member": "(+2/+1)", "note": "HSE06's is over 2.5. r²SCAN's rests on an extended curve."}, {"member": "(+1/0)", "note": "Its own record has further notes."}, {"member": "(0/-1)", "note": "-1 is never the stable charge. HSE06's, DD-r²SCAN's, HISS's and r²SCAN's rest on an extended curve.", "HSE06": 0.07, "DD-r²SCAN": 0.01, "HISS": 0.07}, {"member": "(-1/-2)", "note": "-1 is never the stable charge. DD-r²SCAN's rests on an extended curve.", "HSE06": 0.01, "DD-r²SCAN": 0.01, "HISS": 0.0, "r²SCAN": 0.04}]}, {"quantity": "the classical barrier to capturing a hole, in eV, where the level is in the gap and the curves give one under 2.5", "methods_and_checks": ["DFT, in supercells of 120 to 224 sites, with the screened hybrid HSE06, r²SCAN with 1/ε∞ of exact exchange (DD-r²SCAN), the middle-range hybrid HISS and plain r²SCAN. Each has its own band edges and its own curves, along the line between the two charges' minima. A small v is a vacancy. These missed their lab check: half of 16 in HSE06 were 0.12 to 2.3 eV where the measured activation energy is under 0.09, so a high one doesn't show that the real capture is slow."], "members": [{"member": "(+2/+1)", "HSE06": 0.01, "DD-r²SCAN": 0.0, "HISS": 0.0, "r²SCAN": 0.02}, {"member": "(+1/0)", "note": "Its own record has further notes.", "r²SCAN": 0.05}, {"member": "(0/-1)", "note": "-1 is never the stable charge. HSE06's is over 2.5."}, {"member": "(-1/-2)", "note": "-1 is never the stable charge. HSE06's is over 2.5."}]}]}